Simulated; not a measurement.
{"series": "Binding of CH₂N₅⁻, to give Pb(II) with n × 5-aminotetrazolate, at a net charge of +2 − n", "what_changes": "the number of ligands, n", "about": "These values are gathered from the members' own records, and the series may have further members that aren't given here. A pair of members is compared in the methods that have both. The methods disagree on it if two put it in opposite orders, each by more than any stated margin, and it's otherwise too close to tell if one is within that margin. Signs are counted likewise. A percentage is null where the mean size is within the margin. Agreement between methods doesn't show that they're right.", "quantities": [{"quantity": "log₁₀ K of binding, with 12 outer waters", "methods_and_checks": ["Single points in def2-TZVPD and SMD water, with any CCSD(T) in a local approximation (DLPNO) and near its basis limit, on B3LYP-D4's structures and vibrations of the lowest forms that a learned potential proposed, at 25 °C. Any CCSD(T) has ωB97M-V's outer waters. All methods share their arrangements, which scatter by about 6 kJ/mol a solute, so small differences between members may be chance. Against 553 binding constants that were measured, or follow from measured constants, ωB97M-V's values with 12 outer waters were 2.5 powers of ten off on average (50% of their mean size), with a mean error of +1.8. The other methods' average misses were: PBE0-D3(BJ) 3.3, r²SCAN-D4 2.9, CCSD(T) 2.5 (on 131). Between like-charged cases that differ only in the ion or the ligand, the 2741 changes were off by 67% of their measured mean size, and 92% of the 1754 of a power of ten or more had the right sign. Within one oxidation state, the 2708 changes were off by 67% of their measured mean size, and 92% of the 1736 of a power of ten or more had the right sign. The check of ωB97M-V, whose marks were 2 powers of ten, 50% and 85%, was missed."], "members": [{"member": "n = 1", "note": "[Pb(H₂O)₆]²⁺ + CH₂N₅⁻ ⇌ [Pb(CH₂N₅)(H₂O)₄]⁺ + 2 H₂O.", "ωB97M-V": 2.2, "PBE0-D3(BJ)": 2.2, "r²SCAN-D4": 2.5}, {"member": "n = 2", "note": "[Pb(CH₂N₅)(H₂O)₄]⁺ + CH₂N₅⁻ ⇌ [Pb(CH₂N₅)₂(H₂O)₃] + H₂O.", "ωB97M-V": 1.5, "PBE0-D3(BJ)": -0.4, "r²SCAN-D4": 0.0}], "agreement": {"margin": 0.5, "all methods": {"on_each_member's_sign": {"agree": 1, "disagree": 0, "too_close_to_tell": 1}, "on_each_pair's_order": {"agree": 1, "disagree": 0}}, "PBE0-D3(BJ) against ωB97M-V": {"on_each_member's_sign": {"agree": 1, "disagree": 0, "too_close_to_tell": 1}, "on_each_pair's_order": {"agree": 1, "disagree": 0}, "mean_difference": -0.95, "mean_absolute_difference_as_percent_of_the_mean_size": 51.4, "mean_absolute_difference_in_changes_between_members_as_percent_of_their_mean_size": 271.4}, "r²SCAN-D4 against ωB97M-V": {"on_each_member's_sign": {"agree": 1, "disagree": 0, "too_close_to_tell": 1}, "on_each_pair's_order": {"agree": 1, "disagree": 0}, "mean_difference": -0.6, "mean_absolute_difference_as_percent_of_the_mean_size": 48.6, "mean_absolute_difference_in_changes_between_members_as_percent_of_their_mean_size": 257.1}}}, {"quantity": "log₁₀ K of binding, with no outer waters", "methods_and_checks": ["Single points in def2-TZVPD and SMD water, with any CCSD(T) in a local approximation (DLPNO) and near its basis limit, on B3LYP-D4's structures and vibrations of the lowest forms that a learned potential proposed, at 25 °C. Each species' form was chosen by ωB97M-V, allowing for outer waters, and so needn't be its lowest without them, or in another method. Against 553 binding constants that were measured, or follow from measured constants, ωB97M-V's values with no outer waters were 9.3 powers of ten off on average (185% of their mean size), with a mean error of +9.3. The other methods' average misses were: PBE0-D3(BJ) 10.0, r²SCAN-D4 10.1, LC-ωPBE-D3(BJ) 10.4, CCSD(T) 9.1 (on 188). Between like-charged cases that differ only in the ion or the ligand, the 2741 changes were off by 121% of their measured mean size, and 93% of the 1754 of a power of ten or more had the right sign. Within one oxidation state, the 2708 changes were off by 120% of their measured mean size, and 93% of the 1736 of a power of ten or more had the right sign. The check of ωB97M-V, whose marks were 2 powers of ten, 50% and 85%, was missed."]}, {"quantity": "the product's shortest bond from the centre to that ligand, in Å", "methods_and_checks": ["B3LYP-D4 in C-PCM water, with no outer waters. Each species' form was chosen by ωB97M-V, allowing for outer waters, and so needn't be its lowest without them, or in another method."], "members": [{"member": "n = 1", "note": "In [Pb(CH₂N₅)(H₂O)₄]⁺.", "B3LYP-D4": 2.467}, {"member": "n = 2", "note": "In [Pb(CH₂N₅)₂(H₂O)₃].", "B3LYP-D4": 2.456}]}]}